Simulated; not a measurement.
{"formula": "LaAuSb2", "space_group": "P4/nmm", "property": "relaxed structure and ground state", "method": {"name": "vdW-DF-cx", "program": "VASP 6.6.1", "in_general": "The crystal is relaxed with density functional theory in VASP, a plane-wave PAW code, using vdW-DF-cx, a nonlocal van der Waals functional, with spin. DFT starts from a learned potential's guess (PET-MAD or PET-OMat) where that lies near the starting structure, and from the starting structure too where the guess goes far. A few collinear magnetic orders are tried wherever a moment survives, and the relaxation keeps the starting symmetry unless such an order lowers it. All this is at 0 K, for perfectly ordered crystals, without zero-point energy, spin–orbit coupling or a Hubbard U. VASP gives the energies, forces and stresses, and our own optimiser moves the atoms and the cell, with the stress corrected for the finite cutoff."}, "structure": {"origin_choice": 2, "cell": {"a": 4.441, "c": 10.329}, "sites": [["La", "2c", 0.25, 0.25, 0.2513], ["Au", "2a", 0.75, 0.25, 0], ["Sb", "2b", 0.75, 0.25, 0.5], ["Sb", "2c", 0.25, 0.25, 0.8259]], "relaxed_in": "vdW-DF-cx", "starting_structure": "a measured one from the Crystallography Open Database", "before_relaxation": {"space_group": "P4/nmm", "origin_choice": 2, "cell": {"a": 4.436, "c": 10.432}, "sites": [["La", "2c", 0.25, 0.25, 0.2468], ["Au", "2a", 0.75, 0.25, 0], ["Sb", "2b", 0.75, 0.25, 0.5], ["Sb", "2c", 0.25, 0.25, 0.8306]]}}, "values": {"volume_Å3_per_atom": 25.46, "density_g_per_cm3": 9.45, "formation_energy_eV_per_atom": -0.804, "band_gap_eV": 0.0, "magnetic_order": "none"}, "measured": ["Measured at an unlisted temperature: a = 4.436 Å and c = 10.432 Å (Journal of Alloys and Compounds 245, 5, 1996; COD 1510213). The relaxed volume is 0.8% smaller. In the measured cell, the relaxed fractional coordinates put every atom within 0.05 Å of its measured place."], "notes_on_the_results": {"notes": ["Relaxed LaAuSb₂: space group P4/nmm, 8 atoms in the primitive cell, 25.46 Å³ per atom, 9.45 g/cm³", "Neighbours: La has 8 Sb (4 at 3.24 and 4 at 3.40 Å) and 4 Au at 3.42 Å [distorted cuboctahedron]. Au has 4 Sb at 2.86 Å, 4 Au at 3.14 Å and 4 La at 3.42 Å. Sb1 has 4 Sb at 3.14 Å and 4 La at 3.40 Å. Sb2 has 4 Au at 2.86 Å and 4 La at 3.24 Å.", "Formation energy: −0.804 eV per atom, from double hcp La (space group P6_3/mmc), fcc Au (space group Fm-3m) and rhombohedral Sb (space group R-3m).", "Magnetism: no moments. No lower state came from starting with parallel spins.", "Band gap (vdW-DF-cx): none, so it is a metal. The density of states at the Fermi level, averaged over about 0.1 eV, is 0.32 per eV per atom."]}, "run_times": {"this_calculation": ["VASP, vdW-DF-cx single point, 4 runs (8 atoms): from 84 s (32 k-points, spin-polarised, light settings) to 2.3 min (256 k-points) on 16 vCPUs, summing to 6.7 min.", "The learned potential PET-OMat, finite-difference Hessian to precondition DFT's relaxation, 2 runs (8 atoms): 10 to 12 s each on 4 vCPUs (AMD EPYC).", "VASP, vdW-DF-cx relaxation, 2 runs (8 atoms): 4.1 min (100 k-points, 5 steps) and 8.0 min (256 k-points, 4 steps) on 16 vCPUs (AMD EPYC).", "VASP, vdW-DF-cx single point with band energies (8 atoms, 256 k-points, bands at 72 k-points): 6.2 min on 16 vCPUs (AMD EPYC).", "Together these used 6.7 vCPU-hours."]}}